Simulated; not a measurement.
{"conductor": "PtAl2 (fluorite)", "grain_boundary": "asymmetric 44.4° boundary (1 -11 5)/(-1 -1 1) (Σ21)", "series": ["Asymmetric high-angle grain boundaries in PtAl2 (fluorite)", "The asymmetric 44.4° boundary (1 -11 5)/(-1 -1 1) (Σ21) in cubic conductors"], "method_of_the_energies": "Plane-wave PAW DFT in our DFT code, at 0 K, without vibrations or spin–orbit coupling. The periodic cell has 198 atoms, and two boundaries about 16 Å apart, which an inversion makes alike. r²SCAN relaxed its atoms (to 0.015 eV/Å, on a coarser mesh, and without the program's test for saddles) and its third vector. The energies are single points on a mesh of 18 k-points in the whole zone, in a single layer along the normal, with a Gaussian smearing of 0.15 eV extrapolated to none, and with the search for lower electronic states on. Those in PBEsol and RPBE are on r²SCAN's structures, scaled evenly to each method's own bulk volume. The plane waves fade out smoothly around 570 eV in r²SCAN, 450 eV in PBEsol and 450 eV in RPBE. The boundary's energy is the excess over the perfect crystal, on the same k-points in the plane, so that much of their error cancels.", "method_of_the_resistance": "Landauer transmission at zero bias between two semi-infinite perfect crystals, from plane-wave PAW DFT in our DFT code, in r²SCAN, PBEsol, LAK (the meta-GGA of Lebeda, Aschebrock and Kümmel) and PBEsol+SOC (with spin–orbit coupling), all on one structure. The junction's potential comes from a slab of 286 atoms, with about 15 Å or more of each crystal, k-points that span 38 Å or more, a Gaussian smearing of 0.1 eV and no search for lower electronic states. Each crystal's potential comes from a bulk run of its own. The plane waves fade out smoothly around 570 eV in r²SCAN, 330 eV in PBEsol, 570 eV in LAK and 330 eV in PBEsol+SOC. The conductance per area, G, is averaged over the electrons' energies at 300 K, with the atoms at rest, and is summed over 58 inequivalent k-points in r²SCAN, on a fixed mesh of 14×8. With G₁ and G₂ the perfect crystals' ballistic conductances, the specific resistance is 1/G − (1/G₁ + 1/G₂)/2, a formula that takes the arriving electrons' directions to be randomised. 1 fΩ m² is 10⁻¹⁵ Ω m². The junction is one boundary of the periodic cell, cut midway to the next on each side, and not relaxed again. The program's second, refined self-consistent run was left out.", "structure_found_by": "Learned potentials only proposed the structures. 4 independent searches, and one more from their best, made 17,296 trials on the learned NEP89 and PET-MAD-XS, many with annealing, that varied the grains' slide and the boundary's number of atoms, and exchanged unlike atoms, at the crystal's own composition. The learned PET-MAD ranked the best, and another learned potential annealed the lowest again. r²SCAN relaxed 20 candidates, and this is the lowest that ended soundly, as the relaxation's mesh ranked them. No larger repeat was tried, and the search kept the boundary to a layer about 10 Å thick.", "tests": "These tests began from our usual meshes, which have a single layer of k-points along the normal. We tested one randomly drawn high-angle boundary in each of nine conductors, in r²SCAN. Grains about 1.7 times as thick changed the energy by at most 3%. Outside MoSi2, they changed the resistance by 4% in Cu and by under 2% in the rest. In six, 18 Å of each crystal in place of 11, and a finer sum over k-points, each changed the resistance by under 1%. MoSi2's changed by 7% with a longer slab and by 2% with a finer sum. Searches twice as long, from other seeds, changed the energy by at most 1.9% for eight boundaries in elemental metals and eight in compounds, but two of their resistances by 5 and 9%. For one boundary each in CoAl, RhAl, IrAl, NiSi and NiSi2, 22 Å of each crystal in place of 15 changed the resistance by at most 0.4%, though a crystal's potential had strayed by up to 0.5 eV. On 15 ordered grain boundaries in 11 conductors, 25 Å of each crystal in the slab changed the resistance by at most 0.5%. As a second code, SIESTA with TBtrans repeated 21 of our smaller general boundaries and faults in PBEsol, on the same structures and by the same formula. Of those, 9 had guests, and all were drawn at random. Our DFT code's whole resistance differed from SIESTA's by a median 0.9%, and by at most 19%.", "lab_check": "We found no usable measurement of the resistance of a boundary or fault in such a compound. On elemental metals' clean boundaries this method missed its lab check, as in earlier studies, since real polycrystals resisted up to several times as much. These energies haven't been compared with measurements.", "geometry": {"chosen": "At random, from the boundaries with unlike planes on the two sides that fit a small periodic cell, are turned by over 15° and lie over 10° from a symmetric one, leaving out those near Σ3 to Σ11. It stands for a general boundary, but isn't a draw from a real film's.", "lower grain": {"plane": "(1 -11 5)", "along_x": "[-1 -1 -2]"}, "upper grain": {"plane": "(-1 -1 1)", "along_x": "[-1 -1 -2]"}, "disorientation_deg": 44.4, "that_smallest_equivalent_rotation's_axis_from_the_boundary's_normal_deg": 90, "sigma": 21, "largest_strain_of_either_grain_in_the_plane_percent": 0.0, "r²SCAN_lattice_constants_A": [5.906, 5.906, 5.906]}, "doubts": ["Some of these results are doubtful; see the notes after them."], "energy_J_m2": {"r²SCAN": 0.91, "PBEsol": 0.75, "RPBE": 0.78}, "resistance": {"r²SCAN": {"specific_resistance_fOhm_m2": 0.999, "conductance_per_fOhm_m2": 0.4805, "perfect_crystal's_ballistic_conductance_per_fOhm_m2": {"lower grain": 0.919, "upper grain": 0.929}, "percent_of_channels_reflected": {"lower grain": 47.7, "upper grain": 48.3}, "percent_that_must_reflect_for_want_of_a_channel_at_the_same_wavevector_of_this_cell": {"lower grain": 6.0, "upper grain": 7.0}, "change_in_the_resistance_on_every_other_k_point_percent": 0.8}, "PBEsol": {"specific_resistance_fOhm_m2": 0.968, "conductance_per_fOhm_m2": 0.4878, "perfect_crystal's_ballistic_conductance_per_fOhm_m2": {"lower grain": 0.919, "upper grain": 0.929}, "percent_of_channels_reflected": {"lower grain": 46.9, "upper grain": 47.5}, "percent_that_must_reflect_for_want_of_a_channel_at_the_same_wavevector_of_this_cell": {"lower grain": 6.0, "upper grain": 7.0}, "change_in_the_resistance_on_every_other_k_point_percent": 1.1}, "LAK": {"specific_resistance_fOhm_m2": 1.01, "conductance_per_fOhm_m2": 0.4782, "perfect_crystal's_ballistic_conductance_per_fOhm_m2": {"lower grain": 0.92, "upper grain": 0.928}, "percent_of_channels_reflected": {"lower grain": 48.0, "upper grain": 48.4}, "percent_that_must_reflect_for_want_of_a_channel_at_the_same_wavevector_of_this_cell": {"lower grain": 6.0, "upper grain": 7.0}, "change_in_the_resistance_on_every_other_k_point_percent": 0.6}, "PBEsol+SOC": {"specific_resistance_fOhm_m2": 1.07, "conductance_per_fOhm_m2": 0.4535, "perfect_crystal's_ballistic_conductance_per_fOhm_m2": {"lower grain": 0.867, "upper grain": 0.889}, "percent_of_channels_reflected": {"lower grain": 47.7, "upper grain": 49.0}, "percent_that_must_reflect_for_want_of_a_channel_at_the_same_wavevector_of_this_cell": {"lower grain": 6.0, "upper grain": 8.0}, "change_in_the_resistance_on_every_other_k_point_percent": 0.3}}, "its_range_across_methods_as_percent_of_their_mean": 9.7, "resistivity_that_one_such_boundary_across_a_line_every_10_nm_would_add_uOhm_cm": {"r²SCAN": 9.99, "PBEsol": 9.68, "LAK": 10.1, "PBEsol+SOC": 10.7}, "resistance_over_that_of_a_wall_that_scatters_every_electron_at_random": {"r²SCAN": 0.92, "PBEsol": 0.89, "LAK": 0.93, "PBEsol+SOC": 0.94}, "copper_by_the_same_methods": {"of": "the same boundary", "specific_resistance_fOhm_m2": {"r²SCAN": 0.205, "PBEsol": 0.205, "LAK": 0.212}, "this_one's_over_that": {"r²SCAN": 4.9, "PBEsol": 4.7, "LAK": 4.8}}, "another_form_of_this_boundary": {"about": "In r²SCAN, the next form, as the relaxation's mesh ranked them.", "energy_J_m2": 0.91, "specific_resistance_fOhm_m2": 1.04}, "the_boundary": {"about": "In r²SCAN, against the perfect crystal with as many atoms. An atom is disturbed if its dozen or so nearest neighbours lie, as a root mean square, over 0.26 Å from their places on either side, where one of the wrong element counts as missing.", "repeat's_area_A2": 105.7, "excess_volume_A3_per_A2": -0.29, "disturbed_atoms_per_nm2": 48.2, "thickness_of_their_layer_A": 9.0, "change_in_pairs_within_2.76_A_per_nm2": {"Al–Al": 7.6, "Al–Pt": -9.5, "Pt–Pt": 0.0}, "shortest_distances_A": {"Al–Al": {"here": 2.62, "in_the_bulk": 2.95}, "Al–Pt": {"here": 2.42, "in_the_bulk": 2.56}, "Pt–Pt": {"here": 2.84, "in_the_bulk": 4.18}}, "roomiest_hole's_distance_to_its_atoms_A": {"here": 2.55, "in_the_bulk": 2.56}}, "structure": {"repeat_in_the_plane_A": [[7.2328, 0.0, 0.0], [3.6164, 14.6155, 0.0]], "lower_crystal": {"fills_the_heights_below_A": -0.061, "vectors_A": [[-7.2328, 0.0, 0.0], [3.6164, -14.6155, 0.0], [-2.4109, 5.369, 0.4871]], "atoms_A": [["Al", 1.205, 0.597, -0.609], ["Al", -3.616, 1.79, -1.827], ["Pt", 3.616, 0.0, 0.0]]}, "atoms_between_A": [["Pt", 3.616, 0.0, 0.0], ["Al", 4.825, 8.637, 0.111], ["Al", 3.671, 11.324, 0.286], ["Al", 9.686, 14.022, 0.556], ["Pt", 8.399, 5.364, 0.604], ["Al", 4.784, 2.112, 0.917], ["Pt", 6.05, 10.714, 0.943], ["Al", 3.606, 4.8, 1.111], ["Al", 2.425, 7.482, 1.275], ["Al", 8.472, 10.122, 1.495], ["Pt", 7.181, 1.525, 1.547], ["Al", 7.306, 12.763, 1.741], ["Pt", 4.823, 6.854, 1.941], ["Al", 2.404, 0.925, 2.064], ["Pt", 9.725, 12.171, 2.357], ["Al", 1.132, 3.585, 2.4], ["Al", 7.159, 6.204, 2.685], ["Al", 6.008, 8.955, 2.782], ["Pt", 3.53, 3.071, 2.95], ["Al", 4.886, 11.54, 3.079], ["Al", 3.739, 14.213, 3.176], ["Pt", 8.434, 8.359, 3.299], ["Al", 6.006, 2.554, 3.625], ["Pt", 6.155, 13.651, 3.811], ["Al", 4.703, 5.142, 3.837], ["Al", 3.609, 7.765, 3.9], ["Al", 9.664, 10.44, 4.204], ["Al", 8.49, 13.015, 4.394], ["Al", 3.708, 1.2, 4.615], ["Pt", 4.787, 9.749, 4.978], ["Al", 2.248, 4.038, 4.999], ["Pt", 6.888, 4.698, 5.072], ["Al", 8.414, 6.662, 5.15], ["Pt", 6.11, 0.494, 5.167], ["Al", 7.206, 9.186, 5.347], ["Al", 6.228, 11.817, 5.632], ["Al", 1.397, 0.161, 5.718], ["Pt", 3.505, 6.152, 5.893], ["Al", 7.265, 2.519, 6.242], ["Al", 5.976, 6.897, 6.359], ["Al", 2.825, 8.683, 6.373], ["Pt", 8.546, 11.006, 6.497], ["Al", 10.043, 13.075, 6.58], ["Pt", 2.618, 2.254, 6.653], ["Al", 4.693, 4.015, 6.704], ["Al", 4.832, 1.011, 7.202], ["Al", 4.309, 10.652, 7.47], ["Pt", 5.129, 13.017, 7.493], ["Al", 7.54, 4.854, 7.887], ["Al", 7.617, 8.984, 8.126], ["Al", 7.655, 12.995, 8.161], ["Al", 3.96, 6.91, 8.275], ["Al", 0.385, 0.574, 8.334], ["Pt", 6.287, 2.682, 8.707], ["Pt", 2.701, 4.807, 8.759], ["Pt", 2.822, 9.095, 8.874], ["Pt", 6.402, 6.924, 8.881], ["Al", 3.853, 2.692, 8.95], ["Pt", 2.824, 0.493, 8.977], ["Pt", 6.417, 11.006, 9.035], ["Pt", 10.011, 13.016, 9.125], ["Al", 8.79, 6.91, 9.736], ["Al", 1.362, 2.768, 9.757], ["Al", 5.259, 4.859, 9.768], ["Al", 5.196, 8.977, 9.836], ["Al", 5.212, 0.427, 9.939], ["Al", 8.763, 11.001, 9.967], ["Al", 5.216, 13.065, 10.033], ["Al", 2.744, 4.777, 11.34], ["Al", 6.324, 2.676, 11.425], ["Al", 6.378, 6.88, 11.453], ["Al", 2.77, 8.945, 11.473], ["Al", 2.76, 0.592, 11.516], ["Al", 6.393, 11.002, 11.581], ["Al", 10.008, 13.071, 11.659], ["Pt", 1.516, 2.7, 12.292], ["Pt", 5.15, 4.778, 12.294], ["Pt", 8.795, 6.846, 12.299], ["Pt", 5.153, 8.932, 12.381], ["Pt", 5.182, 0.589, 12.415], ["Pt", 5.193, 13.108, 12.485], ["Pt", 8.788, 10.984, 12.49], ["Al", 7.553, 4.78, 13.143], ["Al", 3.93, 2.698, 13.159], ["Al", 3.952, 6.839, 13.183], ["Al", 0.361, 0.61, 13.219], ["Al", 7.565, 8.892, 13.242], ["Al", 7.601, 13.113, 13.284], ["Al", 3.982, 11.005, 13.3], ["Al", 5.142, 4.772, 14.858], ["Al", 1.53, 2.677, 14.863], ["Al", 8.771, 6.851, 14.873], ["Al", 5.175, 8.939, 14.947], ["Al", 5.152, 0.569, 14.955], ["Al", 5.18, 13.093, 15.012], ["Al", 8.797, 11.014, 15.024], ["Pt", 7.548, 4.766, 15.704], ["Pt", 3.935, 2.682, 15.716], ["Pt", 3.938, 6.861, 15.752], ["Pt", 0.338, 0.58, 15.781], ["Pt", 7.587, 8.915, 15.811], ["Pt", 7.59, 13.094, 15.847], ["Pt", 3.977, 11.01, 15.858]], "upper_crystal": {"fills_the_heights_above_A": 16.207, "vectors_A": [[-3.6164, -2.0879, 0.0], [3.6164, -2.0879, 0.0], [2.4109, 0.0, 3.4096]], "atoms_A": [["Al", -2.073, 0.58, 14.929], ["Al", -6.895, 0.58, 13.224], ["Pt", 0.338, 0.58, 15.781]]}}, "notes_on_the_results": {"doubts": ["In LAK: a crystal's potential in the slab strays from its bulk's by over 0.15 eV somewhere, so the slab may be too short."]}, "run_times": ["r²SCAN relaxation of the bulk, in our DFT code (3 atoms): 8 s on one H100.", "search for the boundary's low forms, on the learned potentials NEP89, PET-MAD-XS and PET-MAD, 5 runs: 5,478 to 5,508 s each on 32 vCPUs (AMD EPYC, Intel Xeon).", "anneals by molecular dynamics, and relaxations with a learned potential, and not DFT, 3 runs (192 to 201 atoms): 637 to 665 s each on one shared H100.", "r²SCAN relaxation of a form of the boundary, in our DFT code, 20 runs (189 to 201 atoms): 85 to 699 s each on 16 vCPUs (AMD EPYC, AMD EPYC 9755, Intel Xeon, Intel Xeon 6975P-C).", "r²SCAN single points of the grains' perfect crystals, in our DFT code (3 atoms): 30 s on 16 vCPUs (Intel Xeon).", "r²SCAN single point of the bicrystal, in our DFT code, 2 runs (198 to 201 atoms): 63 s each on one H100.", "r²SCAN single points of the grains' perfect crystals, in our DFT code (3 atoms): 15 s on one H100.", "PBEsol relaxation of the bulk, in our DFT code (3 atoms): 13 s on 16 vCPUs (Intel Xeon).", "PBEsol single point of the bicrystal, in our DFT code (198 atoms): 17 s on one H100.", "PBEsol single points of the grains' perfect crystals, in our DFT code (3 atoms): 10 s on one H100.", "RPBE relaxation of the bulk, in our DFT code (3 atoms): 11 s on 16 vCPUs (AMD EPYC).", "RPBE single point of the bicrystal, in our DFT code (198 atoms): 26 s on one H100.", "RPBE single points of the grains' perfect crystals, in our DFT code (3 atoms): 16 s on one H100.", "r²SCAN transmission in our DFT code, 2 runs (286 to 287 atoms): 197 to 205 s each on one H100.", "PBEsol transmission in our DFT code (286 atoms): 111 s on one H100.", "LAK transmission in our DFT code (286 atoms): 200 s on one H100.", "PBEsol+SOC transmission in our DFT code (286 atoms): 893 s on one H100."]}